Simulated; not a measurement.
{"formula": "Hf", "space_group": "P6_3/mmc", "property": "relaxed structure and formation energy", "method": {"name": "r²SCAN", "program": "dft", "known_error": "On elements in our tests, it missed measured volumes by 1.5% on average. Its competing phases and elements may have used one too. Put on one zero, their energies agreed within 0.13 meV per atom in nine of ten, but about one magnetic run in fifty ended in another state."}, "notes": ["A learned potential took the relaxation's first steps, and DFT finished it. No distortion of lower symmetry was looked for, except any that an order of spins or orbitals brings, so the crystal may be unstable against one.", "The values with spin–orbit coupling rest on a further run, with no atom moved. All the others leave it out.", "The hull is built from a list of measured and predicted phases of these elements, in the same method. Most of those were relaxed by a learned potential and then loosely by DFT, which in a few left the potential's cell as it was.", "In our tests the cohesive energies of 22 transition metals missed by 0.4 eV per atom on average, and a compound carries its elements' errors in proportion.", "The states at the Fermi level are averaged over about 0.1 eV.", "A label such as Hf1 counts that element's sites, in the structure's order.", "A crystal with this formula and space group has been made, but this one began from another, predicted structure, and needn't have the same arrangement of atoms.", "The formation energy is relative to hcp Hf."], "values": {"formation_energy_eV_per_atom": 0.065, "energy_above_hull_meV_per_atom": 65, "cohesive_energy_eV_per_atom": 6.3, "band_gap_eV": 0.0, "states_at_fermi_level_per_eV_per_atom": 1.16, "unenhanced_sommerfeld_coefficient_mJ_per_K2_per_mol_of_atoms": 2.73, "density_g_per_cm3": 13.17, "volume_Å3_per_atom": 22.5, "magnetic_order": "none", "formation_energy_with_spin_orbit_eV_per_atom": 0.063, "band_gap_with_spin_orbit_eV": 0.0, "states_at_fermi_level_with_spin_orbit_per_eV_per_atom": 1.17, "dimensions_of_bonding": 3, "is_polar": false, "nearest_neighbours_Å": {"Hf–Hf": 3.15}, "neighbours": {"Hf1": "12 Hf (6 at 3.16 and 6 at 3.18 Å) [anticuboctahedron]", "Hf2": "12 Hf (3 at 3.15, 3 at 3.16 and 6 at 3.18 Å) [cuboctahedron]"}}, "measured": ["Measured on Hf (hex, P63/mmc): Sommerfeld coefficient 2.16 mJ/(K²·mol of atoms).", "Measured on Hf (phase not stated): band gap 0 eV (a metal, no gap).", "Measured on Hf (hcp, P63/mmc): band gap 0 eV (a metal, no gap).", "Measured on Hf (hexagonal, P63/mmc): cohesive energy 6.44 eV per atom.", "Measured on Hf (α, A3, P63/mmc): cohesive energy 148 kcal/mol (heat of sublimation at 298 K).", "Measured on Hf (hcp (A3 type), P63/mmc): density 13.3 g/cm³ (293 K, X-ray density).", "Measured on Hf (hcp, P63/mmc): density 13.1 g/cm³ (293 K).", "Measured on Hf (hexagonal, P63/mmc): density 13.28 g/cm³ (293 K)."], "structure": {"cell": {"a": 3.184, "c": 15.374}, "sites": [["Hf", "2b", 0, 0, 0.25], ["Hf", "4f", "1/3", "2/3", 0.083]], "relaxed_in": "r²SCAN", "before_relaxation": {"source": "a calculated one from the Alexandria database", "space_group": "P6_3/mmc", "cell": {"a": 3.183, "c": 15.357}, "sites": [["Hf", "2b", 0, 0, 0.25], ["Hf", "4f", "1/3", "2/3", 0.0828]]}}, "notes_on_the_results": {"notes": ["Another structure of this formula, a measured one (COD 1539076) in space group P6_3/mmc too but with its atoms arranged differently, lies 65 meV per atom below the crystal. That structure has a formation energy of 0.000 eV per atom and 22.4 Å³ per atom, and is listed with 2 atoms in its primitive cell. On its own mesh of k-points, that structure's gap is zero in r²SCAN.", "No lower state came from starting with parallel or opposed spins."]}, "run_times": {"relaxation_and_ground_state": ["The learned potential PET-MAD, first guess at the structure, which DFT may not use (6 atoms): 10 s on 4 vCPUs (AMD EPYC).", "r²SCAN single point, 7 runs (6 atoms): from 8 s (363 k-points, light settings) to 21 s (1,024 k-points) on 4 vCPUs (AMD EPYC), summing to 1.7 min.", "r²SCAN relaxation (6 atoms, 432 k-points, 5 steps): 14 s on 4 vCPUs (AMD EPYC).", "r²SCAN relaxation (6 atoms, 1,024 k-points, 3 steps): 9 s on 16 vCPUs (AMD EPYC).", "r²SCAN single point with band energies (6 atoms, 432 k-points, bands at 164 k-points): 21 s on 4 vCPUs (AMD EPYC).", "r²SCAN single point with density of states (6 atoms, 162 k-points, 1,296-point k-mesh for the density of states): 11 s on 4 vCPUs (AMD EPYC).", "r²SCAN+SOC single point with density of states (6 atoms, 162 k-points, 1,296-point k-mesh for the density of states): 14 s on 16 vCPUs (AMD EPYC).", "Together these used 17 vCPU-minutes."]}}